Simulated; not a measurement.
{"formula": "Pt6Sn2B", "space_group": "C2/m", "property": "orbital make-up of the electronic states", "method": {"name": "r²SCAN, with Löwdin's projections of the states", "program": "our DFT code", "known_error": "In our tests on 61 crystals, our DFT code and VASP agreed within 0.05 eV on a centre and 1 point on a share nine times in ten, but another choice of orbitals often changes a share by 10 to 60% of itself, and typically moves a centre by 0.1 eV, or by 0.3 for an early metal's d and 0.7 for a metal's p."}, "notes": ["Our DFT code projects the states on free atoms' orbitals, made orthogonal by Löwdin's method, and our own script averages over energy, so counts and shares are approximate.", "A shell's centre is the mean energy of the middle 80% of its filled states, over all its element's atoms, and its marks are the means around their 10% and 90% points. Its count includes its share of the bonds, so a formally empty shell has one too.", "Energies are from the Fermi level, and states are counted down to −12 eV, or −17 for Sn 5s, Sn 5p and B 2p. A shell may have gaps between its marks, so its centre is a mean and needn't be a level. Weight in a distant band can pull a mark far out, and the centre too.", "Densities of states are of both spins, and are converged to about 5%, except beside narrow peaks and in dips. Those at the Fermi level are averaged over about 0.1 eV, so beside a steep edge they take in its tail.", "The rest of the states lies in shells that aren't named, such as most elements' outer s, or in no orbital, as between the atoms. Most metals' empty p shells aren't projected on, so their neighbours' counts and shares take in part of that weight.", "These states are calculated without spin–orbit coupling, which would split Pt 5d and Sn 5p."], "structure": {"cell": {"a": 9.681, "b": 5.592, "c": 5.825, "beta": 113.22}, "sites": [["Pt", "4i", 0.2786, 0, 0.2415], ["Pt", "8j", 0.0371, 0.2533, 0.2788], ["Sn", "4i", 0.2207, 0, 0.7362], ["B", "2a", 0, 0, 0]], "relaxed_in": "r²SCAN", "starting_structure": "a calculated one from the Alexandria database"}, "values": {"filled_shells": {"Pt 5d": {"electrons_per_atom": 9.0, "centre_eV": -3.74, "lower_mark_eV": -6.3, "upper_mark_eV": -1.6}, "Sn 5s": {"electrons_per_atom": 1.5, "centre_eV": -8.1, "lower_mark_eV": -10.6, "upper_mark_eV": -1.4}, "Sn 5p": {"electrons_per_atom": 2.4, "centre_eV": -4.99, "lower_mark_eV": -7.8, "upper_mark_eV": -1.5}, "B 2p": {"electrons_per_atom": 2.4, "centre_eV": -5.73, "lower_mark_eV": -8.3, "upper_mark_eV": -1.8}}, "states_at_the_fermi_level_per_eV_per_atom": 0.28, "mean_states_per_eV_per_atom_in_ranges_from_the_fermi_level": {"−1.5 to 0 eV": 0.42, "−0.3 to 0 eV": 0.26, "0 to 0.3 eV": 0.33, "0 to 1.5 eV": 0.39}, "shares_at_the_fermi_level_percent": {"Pt 5d": 55, "Sn 5p": 17, "Sn 5s": 7, "B 2p": 6, "the rest": 15}, "states_at_the_fermi_level_per_eV_per_atom_of_its_element": {"Pt 5d": 0.23, "Sn 5s": 0.088, "Sn 5p": 0.21, "B 2p": 0.14}}, "ground_state": {"method": "r²SCAN", "program": "our DFT code", "energy_above_hull_meV_per_atom": 79, "magnetic_order": "none"}, "notes_on_the_results": {"notes": ["Within 1.5 eV of the Fermi level the density of states, per eV and atom and averaged over about 0.1 eV, is highest (0.76) at the lower end of that range. Within 1.5 eV of the Fermi level it is lowest (0.25) at −0.10 eV."]}, "run_times": {"this_property": ["Our DFT code, r²SCAN single point with density of states (9 atoms, 448 k-points, 2,352-point k-mesh for the density of states): 43 s on 16 vCPUs (AMD EPYC)."]}}